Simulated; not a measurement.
{"formula": "LaMn2AmO6", "space_group": "Pmc2_1", "property": "magnetic ground state among collinear orders", "method": {"name": "r²SCAN+U (U = 1.7 eV on Mn)", "program": "dft", "known_error": "On oxides and halides with a U in our tests, it told rightly whether a magnet has a net moment or is an antiferromagnet in 158 of 184, missed measured ordered moments by 0.3 μB on average, and gave an order to 10 of 11 that really have none."}, "notes": ["The moments are spins alone, and a site's is that within a sphere whose radius is about 0.4 of its atom's shortest bond.", "A label such as O3 counts that element's sites, in the structure's order.", "The values with spin–orbit coupling rest on a further run, with no atom moved and the spins started along c. All the others leave it out.", "Nearly all the compounds of Am from which the hull is built are copies of like elements' compounds, so a missing competing phase is likelier than usual.", "A partly filled 5f shell has several states in r²SCAN, and a calculation can end in one that is up to 0.1 eV per atom above the lowest, with another gap and another ranking of the magnetic orders. In our tests against measurement, r²SCAN bound trivalent americium too weakly, by about 0.8 eV for each Am atom, and tetravalent by 0.4. So it can make americium divalent where it really isn't.", "The moments on americium are the spins alone, without the orbital moment. In trivalent americium, the usual kind, the orbital moment cancels the spin, so americium may really have no moment.", "r²SCAN puts the filled 5f levels of americium too high and the empty ones too low, so the real gap may be much wider than r²SCAN's, as it was by 1.5 to 2 eV in our tests of three dioxides.", "With spin–orbit coupling a gap in r²SCAN+U is usually too narrow, so it needn't be nearer the real one than the gap without."], "caution": "Some of these results are doubtful; see the notes after them.", "values": {"magnetic_order": "ferrimagnetic", "kind_of_order_is_decided_in_this_method": true, "net_moment_μB_per_formula_unit": 2.0, "magnetisation_T": 0.19, "site_moments_μB": {"Mn": 3.35, "Am": -5.42, "O3": 0.04, "O4": 0.05}, "with_spin_orbit": {"sizes_of_spin_moments_μB": {"Mn": 3.36, "Am": 5.2}, "net_spin_moment_μB_per_formula_unit": 2.25}, "without_it_on_the_same_k_points": {"sizes_of_spin_moments_μB": {"Mn": 3.35, "Am": 5.42}, "net_spin_moment_μB_per_formula_unit": 2.0}, "list_of_orders": [{"order": "the ground state's order (spins opposed in all of the Am–Mn pairs at 3.20 Å, none of the Mn–Mn pairs at 3.83 Å, none at 3.92 Å and none at 3.95 Å)", "energy_meV_per_magnetic_atom": -9.8}, {"order": "spins opposed in half of the Am–Mn pairs at 3.20 Å, none of the Mn–Mn pairs at 3.83 Å, none at 3.92 Å and none at 3.95 Å", "energy_meV_per_magnetic_atom": -3.6}, {"order": "spins opposed in all of the Am–Mn pairs at 3.20 Å, none of the Mn–Mn pairs at 3.83 Å, all at 3.92 Å and none at 3.95 Å", "energy_meV_per_magnetic_atom": -1.1}, {"order": "parallel spins", "energy_meV_per_magnetic_atom": 0}, {"order": "spins opposed in half of the Am–Mn pairs at 3.20 Å, all of the Mn–Mn pairs at 3.83 Å, all at 3.92 Å and all at 3.95 Å", "energy_meV_per_magnetic_atom": 80}]}, "structure": {"cell": {"a": 7.644, "b": 5.471, "c": 5.82}, "sites": [["La", "2a", 0, 0.2398, 0], ["Mn", "4c", 0.2535, 0.2496, 0.4409], ["Am", "2b", 0.5, 0.2576, 0.878], ["O", "2a", 0, 0.3254, 0.4249], ["O", "2b", 0.5, 0.161, 0.4665], ["O", "4c", 0.2142, 0.037, 0.7582], ["O", "4c", 0.2948, 0.4624, 0.1213]], "relaxed_in": "r²SCAN+U (U = 1.7 eV on Mn)", "starting_structure": "a guess, made by putting other elements into another crystal's structure, with its cell estimated from like compounds, by learned potentials and a fit to DFT's volumes"}, "ground_state": {"method": "r²SCAN+U", "program": "dft", "energy_above_hull_meV_per_atom": 13}, "notes_on_the_results": {"notes": ["By their coarse meshes of k-points, the list's energies can be several meV off.", "Spins are opposed in all of the Am–Mn pairs at 3.17 Å and in all at 3.31 Å. The pairs that O bridges at over 140° are Mn–O–Mn at 3.77 to 4.00 Å (150 to 155°), all parallel.", "This is the lowest state found from 27 collinear starts. The list's distances and energies, per Mn or Am atom, are from rougher runs with fewer k-points, on the structure relaxed from parallel spins. With the two compared states relaxed and with the full k-points, this state lies 17.4 meV per Mn or Am atom below parallel spins. The list leaves out further states, from +6.8 up.", "The electrons with a U may settle in several states, and this is the lowest that a search found in this cell."]}}